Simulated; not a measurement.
{"formula": "WSe2", "space_group": "P6_3/mmc", "property": "point defect", "of": {"defect": "Ir on W's site"}, "method": {"name": "HSE06 supercell at one k-point, with the atoms relaxed from where r²SCAN+rVV10 left them after a search in PBEsol, and corrected for its size, with r²SCAN+rVV10's changes of energy in a larger supercell of 114 atoms", "program": "VASP 6.6.1, with our DFT code for the band gap and the permittivities, and pydefect 0.10.1 for the correction", "known_error": "Twelve levels of V to Ni in five semiconductors, none an oxide or halide, lay 0.2 eV too near the valence band on average and up to 0.75; those tests had no larger supercell, no relaxation in the hybrid and no 4d or 5d guest. This method failed a later check on impurities of many sorts, though it would have passed without the cases in Ge. It missed 11 of 52 measured levels, and we allowed at most a fifth. With each missed one put at a band edge, it was off by 17% of the gap on average, and a guess of mid-gap by 24%. That leaves out 54 more, which it hadn't settled or hadn't been run for. Of the 33 in hosts other than Ge it missed 2, and was off by 9%, against that guess's 24%."}, "notes": ["Charges from +3 to −3 were calculated, in a supercell of 54 atoms whose images lie 9.9 Å apart. There, at one mean-value k-point, away from Γ, VASP relaxed 32 defect structures with PBEsol, and then, with r²SCAN+rVV10, the best at each charge that the defect held. A relaxation stops, often at its first step in the second functional, once it is predicted to gain under 4 meV more in the first or 8 meV in the second, and that gain is counted. One that runs out of steps may have up to 50 meV left. The size correction (after Kumagai and Oba) uses a static permittivity of 6.4 to 14.6 by axis.", "Each charge's spin was chosen at a k-point that splits degenerate levels, and in PBEsol unless another came close there, so a higher one may be the true one. Only the nearest neighbours are listed, so longer bonds may be left out.", "Spin–orbit coupling is left out, though it is strong in the 5d shell of Ir, so any level or spin that involves that shell is less sure.", "The remaining notes are on the crystal's structure and ground state.", "The gap in r²SCAN+rVV10 is typically 20 to 30% too narrow, by our tests."], "structure": {"cell": {"a": 3.3, "c": 13.149}, "sites": [["W", "2c", "1/3", "2/3", 0.25], ["Se", "4f", "1/3", "2/3", 0.6233]], "relaxed_in": "r²SCAN+rVV10", "starting_structure": "a measured one from the Crystallography Open Database"}, "values": {"host_band_gap_eV": 1.52, "stable_charges": [1, 0, -1], "transition_levels": [{"charges": "+1/0", "above_valence_band_eV": 0.69, "below_conduction_band_eV": 0.83}, {"charges": "0/-1", "above_valence_band_eV": 0.95, "below_conduction_band_eV": 0.57}], "capture_of_a_carrier": {"charge_before": 1, "captures": "electron", "zero_phonon_line_eV": 0.83, "relaxation_energy_eV": 0.09, "mean_phonon_energy_meV": 19, "huang_rhys_factor": 4.6, "classical_barrier_to_nonradiative_capture_eV": 1.56, "emission_peak_if_radiative_eV": 0.74, "emission_width_at_300_K_eV": 0.16}}, "ground_state": {"method": "r²SCAN+rVV10", "program": "our DFT code", "energy_above_hull_meV_per_atom": 0, "magnetic_order": "none"}, "notes_on_the_results": {"notes": ["VASP then relaxed the perfect cell and seven of the defect's structures in HSE06, on the same lattice but without dispersion forces. The perfect cell's atoms moved by up to 0.02 Å, which gained 0.13 eV, and the defect's structures were given the same moves beforehand. The valence-band top is the perfect cell's highest level, moved by r²SCAN's step from its k-point to the true top. The gap of 1.52 eV is HSE06's by our DFT code on r²SCAN's structure, plus the 0.02 eV by which relaxing widened it at the cell's k-point. These values leave out spin–orbit coupling, which narrows the ground state's gap by 0.08 eV.", "With r²SCAN+rVV10, VASP also relaxed the states that are stable or nearly so in a larger supercell, of 114 atoms whose images lie 14.4 Å apart, and corrected them likewise. That changed their energies by +0.13 eV at +2, +0.21 eV at +1, +0.21 eV at 0, +0.16 eV at −1, +0.10 eV at −2 and +0.28 eV at −3. HSE06 wasn't run in that cell, and its energies at those charges are given the same changes.", "As the Fermi level rises through the gap, the defect's charge goes from +1 to 0, then −1. (+1/0) lies 0.69 eV above the valence-band top and 0.83 eV below the conduction-band bottom. (0/−1) lies 0.95 eV above the valence-band top and 0.57 eV below the conduction-band bottom.", "Counting from the valence-band top, the study from r²SCAN+rVV10's energies, in HSE06's gap of 1.50 eV on r²SCAN's structure, has (+1/0) at 0.68 eV; (0/−1) at 0.88 eV; (−1/−2) at 1.45 eV. Not all of that study's levels are settled.", "At a charge of −1, it has 5 Se at 2.40 to 2.55 Å and 1 W at 2.81 Å, where W had 6 Se at 2.52 Å (of which 1 Se is now 3.41 Å away), and lies 0.6 Å off the site. At a charge of 0, with one unpaired electron and 74% of the atoms' spin on two W and one Ir, it has 6 Se at 2.44 to 2.51 Å, where W had 6 Se at 2.52 Å, and lies 0.3 Å off the site. At a charge of +1, it has 6 Se at 2.44 to 2.52 Å, where W had 6 Se at 2.52 Å, and lies 0.3 Å off the site.", "The defect's own relaxation in HSE06 gained 0.01 eV at +3, 0.01 eV at +2, 0.01 eV at +1, 0.01 eV at 0, 0.01 eV at −1, 0.01 eV at −2 and 0.01 eV at −3.", "At a charge of +1 the defect can capture an electron from the conduction-band bottom, which frees 0.83 eV. The atoms then move, by 1.9 amu^½ Å in mass-weighted distance, and give 0.09 eV to phonons, so the emission peaks at 0.74 eV. By the forces that set off that motion, the phonons' mean energy is 19 meV, and so the Huang–Rhys factor is 4.6. That makes the band 0.10 eV wide at half its height in the cold, and 0.16 eV at 300 K. The two states' parabolas cross 1.6 eV up, which is the classical barrier to capture without light. Any error in HSE06's gap passes into these energies. Stiff modes rule the phonons' mean energy, so the Huang–Rhys factor is a lower bound. This isn't the light of a transition within Ir's own d or f shells, which wasn't calculated. In our one test, HSE06 put the emission of C in GaN 0.6 eV too low.", "Where Ir has a partly filled d or f shell, its levels are less sure, since its starting structures and spins come from semilocal functionals, and a hybrid too can misplace such a shell. Not every starting structure settled in the search for a distortion that traps a hole at a charge of −3, so a lower state at a charge of −2 may have been missed.", "The functionals r²SCAN+rVV10 and HSE06 agree that this defect can turn positive (a donor level) or negative (an acceptor level), and that it is stable at a charge of +1, 0 and −1. A level counts here however deep it is, and needn't dope the crystal. Further charges may be stable in r²SCAN+rVV10. Of the levels that can be compared, (0/−1) differs most: r²SCAN+rVV10 and HSE06 put it 59% and 62% of the way up their gaps, and differ by 3% of the gap. These results aren't independent: the hybrid starts from r²SCAN+rVV10's structures and spins and tries no other charge, and r²SCAN+rVV10 takes HSE06's band edges. The defect wasn't calculated in DD-RSH-CAM.", "Across a series of dopants on W's site in this crystal, r²SCAN+rVV10, HSE06 and DD-RSH-CAM mostly agree on the trend of the levels that all three give as values. Among 15 dopants, 109 pairs of those levels have the same charges and lie at least 5% of the gap apart in some functional, and all three put 108 of these pairs in the same order. That leaves out any level that one of them doesn't settle, on which they may agree less. On whether a dopant can turn positive, negative, both or neither anywhere in the gap, they agree for 13 of the 15 whose stable charges all three give."]}, "run_times": {"this_property": ["Our DFT code, r²SCAN single point, 2 runs (6 atoms): 4 s (363 k-points) and 6 s (98 k-points) on 4 vCPUs.", "Our DFT code, r²SCAN single point with band energies, 3 runs (6 atoms): from 4 s (98 k-points, bands at 27 k-points) to 15 s (243 k-points, bands at 4 k-points) on 4 vCPUs, summing to 28 s.", "Our DFT code, HSE06 single point with band energies (6 atoms, 128 k-points, bands at 3 k-points): 21 s on 16 vCPUs (AMD EPYC).", "Our DFT code, r²SCAN DFPT Γ-point phonons, permittivity and Born charges with their ground state (6 atoms, 128 k-points, further k-points of its own for the field's response): 44 s on 4 vCPUs (AMD EPYC 9R45).", "pydefect, finite-size charge corrections, 48 runs: 2 to 4 s each on 4 vCPUs, summing to 2.2 min.", "Its runs, timed or not, include those on the perfect crystal, and the semilocal search for the defect's structures."]}}